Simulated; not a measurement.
{"material": "amorphous Si₈₆Al₁₄ oxynitride with 59% N", "family": "silicate glasses and oxynitrides", "design": {"base": "Si", "second": "Al", "second_percent": 14, "third": null, "third_percent": 0, "fourth": null, "fourth_percent": 0, "nitrogen": 59}, "nominal_atomic_percent": {"Al": 5.62, "N": 35.31, "O": 24.54, "Si": 34.53}, "method": "One cell of this glass, which learned potentials quenched from the melt and DFT then relaxed. One cell's values scatter about the glass's. Springs kept the hot anions from pairing. So fast a quench leaves more disorder than a real glass has, and the composition may really crystallise or unmix. VASP then calculated the cells in r²SCAN+rVV10 at one k-point, without spin. A cell counts as relaxed if no force is over 0.15 eV/Å. A learned potential proposes how the ions follow a strain or a field, and directions in which it slides are pinned. That can leave one cell's modulus a fifth too high. The moduli are Voigt's averages, an upper bound. Neighbours are counted within 1.32 times the cation's usual distance to its three nearest anions, and their means are over the cations. The mean bond length averages each kind of bond's median. The formation energy is from the elements' crystals and molecules, whose runs had their own cutoff and k-meshes, with no correction. The electrons' responses are plain r²SCAN's. The spectrum is of independent electrons on a finer mesh, with the empty bands raised by HSE06's shift. Tauc's line is fitted where α is 30,000 to 200,000 per cm, and no gap is given where it ends well below the cells' lowest transitions. The index is at 633 nm, from ε∞ in a finite field, with that spectrum's dispersion.", "check_against_measurements": {"summary": "Against measurements on dense films and bulk glasses of oxides and oxynitrides, this method's mean error, and its root-mean-square error in a change, were: density 1% low and 5% (45 cases); Young's modulus 18% low and 21% (29 cases); index 1% high and 3% (34 cases); dielectric constant κ 3% low and 37% (76 cases); Tauc gap 13% low and 23% (31 cases, and 1 with no value). Over amorphous materials of all sorts, they were 1% high and 2% for 50 bond lengths, and 1% high and 13% for 53 coordination numbers. No formation energy or thermal conductivity was compared.", "properties": {"density": {"bar": "met", "least_change_taken_as_resolved": "12%"}, "Young's modulus": {"bar": "missed, with an error in a change of 21% (23% among films), against a bar of 11% and 64% for predicting no change", "least_change_taken_as_resolved": "26%"}, "refractive index": {"bar": "missed, with an error in a change of 4.1% among films, against a bar of 3.5% and 19% for predicting no change", "least_change_taken_as_resolved": "7%"}, "dielectric constant κ": {"bar": "missed, with an error in a change of 37% (45% among films), against a bar of 15% and 90% for predicting no change", "least_change_taken_as_resolved": "45%"}, "Tauc gap": {"bar": "missed, with an error in a change of 23%, against a bar of 9% and 39% for predicting no change", "least_change_taken_as_resolved": "26%"}, "mean bond length": {"bar": "missed, with an error in a change of 2.7% among films, against a bar of 2% and 22% for predicting no change", "least_change_taken_as_resolved": "4%"}, "mean coordination number": {"bar": "missed, with an error in a change of 13% (15% among films), against a bar of 10% and 69% for predicting no change", "least_change_taken_as_resolved": "17%"}}}, "atoms_in_the_cell": {"Al": 6, "N": 36, "O": 25, "Si": 35}, "density_g_per_cm3": 2.882, "youngs_modulus_gpa": 189.012, "mean_coordination": 4.0, "mean_bond_length_angstrom": 1.724, "formation_energy_ev_per_atom": -1.78, "static_dielectric_constant": 7.093, "refractive_index": 1.843, "tauc_gap_ev": 4.784, "bulk_modulus_gpa": 133.521, "shear_modulus_gpa": 74.763, "electronic_dielectric_constant": 3.32, "hse06_gap_between_levels_at_gamma_ev": 4.318, "failures": [], "structure_from_the_learned_potential": {"cubic_cell_side_angstrom": 10.574, "positions_angstrom": {"Al": [[0.967, 8.413, 6.156], [8.807, 9.524, 1.235], [3.26, 2.289, 4.259], [5.031, 9.15, 9.493], [6.26, 3.358, 3.785], [3.775, 9.833, 1.88]], "N": [[1.664, 8.054, 4.37], [7.875, 1.807, 8.549], [3.653, 6.106, 8.962], [4.468, 3.655, 7.458], [6.649, 2.587, 0.41], [4.622, 9.002, 3.27], [7.966, 5.915, 9.23], [9.608, 10.256, 8.213], [1.77, 10.021, 6.746], [5.061, 6.349, 4.508], [8.994, 0.671, 0.277], [8.572, 0.854, 4.19], [1.386, 7.099, 7.542], [5.69, 5.641, 0.212], [5.939, 6.159, 7.152], [7.508, 8.38, 0.367], [0.781, 0.125, 4.248], [1.303, 10.485, 9.784], [2.227, 2.229, 5.818], [8.834, 6.306, 4.004], [2.618, 5.039, 0.749], [4.55, 3.397, 1.316], [9.886, 8.964, 2.966], [3.356, 9.008, 8.732], [6.385, 7.265, 2.502], [0.798, 6.543, 2.311], [6.883, 4.553, 2.531], [1.926, 7.508, 10.418], [10.2, 8.883, 0.213], [3.493, 0.425, 4.58], [9.721, 9.098, 5.773], [4.604, 3.548, 4.793], [6.075, 1.737, 2.943], [7.022, 2.935, 5.434], [2.698, 1.548, 8.445], [1.992, 9.503, 1.831]], "O": [[3.469, 6.847, 2.463], [7.357, 10.194, 7.008], [8.768, 6.563, 1.654], [4.917, 8.915, 0.755], [6.218, 10.363, 4.773], [4.729, 8.656, 5.977], [3.677, 5.975, 6.379], [2.471, 2.869, 2.826], [0.076, 2.058, 8.865], [1.932, 4.252, 7.587], [8.284, 5.317, 6.452], [9.574, 1.849, 6.419], [1.874, 2.551, 0.336], [10.16, 4.896, 8.204], [10.534, 5.534, 10.574], [2.485, 5.318, 4.198], [4.274, 0.75, 1.146], [9.342, 3.663, 4.599], [5.827, 0.064, 9.181], [8.946, 3.549, 10.295], [0.224, 5.534, 5.787], [8.197, 7.795, 7.445], [7.22, 9.95, 2.299], [5.506, 1.403, 6.977], [5.895, 7.717, 9.103]], "Si": [[7.007, 0.49, 3.564], [1.128, 9.326, 3.272], [7.613, 6.065, 2.734], [9.373, 4.955, 9.617], [7.639, 6.292, 7.561], [6.383, 8.673, 1.554], [9.815, 7.138, 2.803], [4.855, 7.344, 3.168], [8.129, 2.099, 10.267], [1.288, 9.051, 0.362], [9.724, 10.125, 4.436], [8.615, 2.321, 5.19], [1.252, 6.142, 0.69], [6.931, 7.005, 10.094], [3.921, 5.127, 4.878], [2.093, 6.716, 3.408], [9.314, 5.191, 5.204], [9.44, 1.394, 7.948], [5.386, 1.868, 1.382], [6.093, 4.156, 1.04], [1.985, 0.538, 5.465], [0.826, 5.454, 7.314], [8.705, 9.289, 7.103], [4.003, 5.654, 10.544], [2.775, 2.858, 7.289], [5.547, 2.87, 6.287], [2.528, 7.471, 8.791], [2.407, 10.361, 8.261], [5.049, 7.089, 6.031], [4.517, 5.326, 7.72], [6.629, 0.718, 7.971], [1.487, 1.67, 9.643], [10.019, 10.263, 9.837], [2.842, 3.406, 1.369], [4.69, 9.828, 4.735]]}}, "structure_relaxed_by_dft": {"cubic_cell_side_angstrom": 10.569, "positions_angstrom": {"Al": [[0.957, 8.416, 6.155], [8.798, 9.528, 1.241], [3.256, 2.286, 4.264], [5.032, 9.145, 9.489], [6.255, 3.353, 3.786], [3.78, 9.824, 1.866]], "N": [[1.652, 8.055, 4.377], [7.869, 1.804, 8.545], [3.652, 6.098, 8.969], [4.47, 3.651, 7.453], [6.651, 2.589, 0.411], [4.638, 9.003, 3.254], [7.972, 5.91, 9.228], [9.608, 10.249, 8.211], [1.758, 10.024, 6.746], [5.052, 6.344, 4.508], [8.99, 0.669, 0.275], [8.566, 0.867, 4.173], [1.381, 7.104, 7.541], [5.705, 5.646, 0.201], [5.943, 6.15, 7.151], [7.5, 8.382, 0.371], [0.777, 0.13, 4.248], [1.307, 10.473, 9.78], [2.221, 2.233, 5.821], [8.834, 6.305, 4.0], [2.613, 5.038, 0.757], [4.54, 3.402, 1.281], [9.878, 8.964, 2.965], [3.359, 9.006, 8.72], [6.384, 7.255, 2.501], [0.794, 6.551, 2.313], [6.872, 4.547, 2.537], [1.928, 7.504, 10.417], [10.194, 8.88, 0.228], [3.494, 0.427, 4.595], [9.709, 9.101, 5.769], [4.6, 3.544, 4.797], [6.054, 1.737, 2.937], [7.017, 2.923, 5.432], [2.701, 1.547, 8.442], [1.991, 9.501, 1.836]], "O": [[3.458, 6.851, 2.476], [7.351, 10.182, 7.015], [8.758, 6.548, 1.644], [4.91, 8.893, 0.746], [6.223, 10.353, 4.766], [4.731, 8.648, 5.961], [3.677, 5.973, 6.385], [2.48, 2.858, 2.826], [0.077, 2.048, 8.863], [1.94, 4.263, 7.577], [8.278, 5.305, 6.445], [9.566, 1.841, 6.412], [1.866, 2.549, 0.336], [10.159, 4.89, 8.194], [10.53, 5.529, 0.002], [2.476, 5.315, 4.202], [4.28, 0.742, 1.128], [9.344, 3.667, 4.596], [5.821, 0.07, 9.19], [8.949, 3.543, 10.29], [0.23, 5.539, 5.779], [8.209, 7.782, 7.442], [7.221, 9.954, 2.296], [5.5, 1.391, 6.97], [5.905, 7.722, 9.084]], "Si": [[6.997, 0.5, 3.556], [1.126, 9.326, 3.274], [7.605, 6.06, 2.737], [9.373, 4.95, 9.611], [7.64, 6.282, 7.561], [6.377, 8.67, 1.559], [9.803, 7.14, 2.793], [4.854, 7.34, 3.166], [8.128, 2.098, 10.265], [1.286, 9.041, 0.368], [9.713, 10.129, 4.433], [8.613, 2.325, 5.183], [1.253, 6.138, 0.692], [6.931, 7.004, 10.088], [3.913, 5.123, 4.88], [2.08, 6.716, 3.421], [9.315, 5.194, 5.2], [9.434, 1.39, 7.944], [5.38, 1.872, 1.366], [6.095, 4.162, 1.033], [1.976, 0.543, 5.467], [0.828, 5.46, 7.31], [8.703, 9.281, 7.105], [4.01, 5.643, 10.548], [2.774, 2.86, 7.288], [5.544, 2.864, 6.286], [2.53, 7.469, 8.789], [2.412, 10.358, 8.253], [5.052, 7.079, 6.032], [4.521, 5.32, 7.727], [6.623, 0.717, 7.973], [1.49, 1.663, 9.637], [10.014, 10.251, 9.838], [2.831, 3.409, 1.368], [4.692, 9.826, 4.725]]}}, "run_times": ["melt and quench on the learned potential PET-MAD-S 1.6 (with VASP's single points, to correct its pressure), 6 runs (100 to 102 atoms): 3,700 to 8,572 s each on 4 vCPUs (AMD EPYC, Intel Xeon).", "r²SCAN+rVV10 relaxation in VASP, 6 runs (100 to 102 atoms): 276 to 392 s each on 16 vCPUs (AMD EPYC).", "r²SCAN response to a field in VASP, 4 runs (100 to 102 atoms): 957 to 1,283 s each on 16 vCPUs (AMD EPYC).", "r²SCAN+rVV10 force constants in VASP, 4 runs (100 to 102 atoms): 597 to 851 s each on 16 vCPUs (AMD EPYC).", "r²SCAN+rVV10 elastic constants in VASP, 6 runs (100 to 102 atoms): 480 to 1,012 s each on 16 vCPUs (AMD EPYC).", "HSE06 levels in VASP, 4 runs (100 to 102 atoms): 133 to 184 s each on 16 vCPUs (AMD EPYC).", "r²SCAN optical spectrum in VASP, 4 runs (100 to 102 atoms): 388 to 647 s each on 16 vCPUs (AMD EPYC)."]}